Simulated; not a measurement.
{"formula": "Zr4RuZn3", "space_group": "P4/mmm", "property": "orbital make-up of the electronic states", "method": {"name": "r²SCAN, with Löwdin's projections of the states", "program": "our DFT code", "known_error": "In our tests on 61 crystals, our DFT code and VASP agreed within 0.05 eV on a centre and 1 point on a share nine times in ten, but another choice of orbitals often changes a share by 10 to 60% of itself, and typically moves a centre by 0.1 eV, or by 0.3 for an early metal's d and 0.7 for a metal's p."}, "notes": ["Our DFT code projects the states on free atoms' orbitals, made orthogonal by Löwdin's method, and our own script averages over energy, so counts and shares are approximate.", "A shell's centre is the mean energy of the middle 80% of its filled states, over all its element's atoms, and its marks are the means around their 10% and 90% points. Its count includes its share of the bonds, so a formally empty shell has one too.", "In our tests against measurement (in arXiv:1505.05245 and arXiv:2007.11150), r²SCAN put the d states of Zn and Cd 1.6 to 3.2 eV too high.", "Energies are from the Fermi level, and states are counted down to −12 eV, or −17 for Zr 4d and Zn 3d. A shell may have gaps between its marks, so its centre is a mean and needn't be a level. Weight in a distant band can pull a mark far out, and the centre too.", "Densities of states are of both spins, and are converged to about 5%, except beside narrow peaks and in dips. Those at the Fermi level are averaged over about 0.1 eV, so beside a steep edge they take in its tail.", "The rest of the states lies in shells that aren't named, such as most elements' outer s, or in no orbital, as between the atoms. Most metals' empty p shells aren't projected on, so their neighbours' counts and shares take in part of that weight."], "structure": {"cell": {"a": 3.3, "c": 13.281}, "sites": [["Zr", "2g", 0, 0, 0.1209], ["Zr", "2g", 0, 0, 0.3738], ["Ru", "1c", 0.5, 0.5, 0], ["Zn", "1d", 0.5, 0.5, 0.5], ["Zn", "2h", 0.5, 0.5, 0.2486]], "relaxed_in": "r²SCAN", "starting_structure": "a calculated one from the Alexandria database"}, "values": {"filled_shells": {"Zr 4d": {"electrons_per_atom": 3.4, "centre_eV": -2.06, "lower_mark_eV": -4.9, "upper_mark_eV": -0.5}, "Ru 4d": {"electrons_per_atom": 7.4, "centre_eV": -2.88, "lower_mark_eV": -4.1, "upper_mark_eV": -1.7}, "Zn 3d": {"electrons_per_atom": 9.9, "centre_eV": -7.37, "lower_mark_eV": -7.5, "upper_mark_eV": -7.2}}, "states_at_the_fermi_level_per_eV_per_atom": 0.31, "mean_states_per_eV_per_atom_in_ranges_from_the_fermi_level": {"−1.5 to 0 eV": 0.67, "−0.3 to 0 eV": 0.34, "0 to 0.3 eV": 0.42, "0 to 1.5 eV": 0.82}, "shares_at_the_fermi_level_percent": {"Zr 4d": 71, "Ru 4d": 10, "Zn 3d": 1, "the rest": 18}, "states_at_the_fermi_level_per_eV_per_atom_of_its_element": {"Zr 4d": 0.44, "Ru 4d": 0.26, "Zn 3d": 0.006}}, "ground_state": {"method": "r²SCAN", "program": "our DFT code", "energy_above_hull_meV_per_atom": 16, "magnetic_order": "none"}, "notes_on_the_results": {"notes": ["Within 1.5 eV of the Fermi level the density of states, per eV and atom and averaged over about 0.1 eV, is highest (1.10) at −0.70 eV. Within 1.5 eV of the Fermi level it is lowest (0.29) at −0.05 eV."]}, "run_times": {"this_property": ["Our DFT code, r²SCAN single point with density of states (8 atoms, 363 k-points, 2,000-point k-mesh for the density of states): 15 s on 16 vCPUs (AMD EPYC)."]}}